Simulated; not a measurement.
{"formula": "Hf2NbZn", "space_group": "P4/mmm", "property": "relaxed structure and formation energy", "method": {"name": "r²SCAN", "program": "dft", "known_error": "On alloys and other crystals with few anions or none in our tests, it missed measured formation enthalpies by 0.05 eV per atom and volumes by 1.5% on average. Its competing phases and elements may have used any of our builds. Put on one zero, their energies agreed within 0.13 meV per atom in nine of ten, but about one magnetic run in fifty ended in another state."}, "notes": ["A learned potential took the relaxation's first steps, and DFT finished it. No distortion of lower symmetry was looked for, except any that an order of spins or orbitals brings, so the crystal may be unstable against one.", "The values with spin–orbit coupling rest on a further run, with no atom moved. All the others leave it out.", "The hull is built from a list of measured and predicted phases of these elements, in the same method. Most of those were relaxed by a learned potential and then loosely by DFT, which in a few left the potential's cell as it was.", "In our tests the cohesive energies of 22 transition metals missed by 0.4 eV per atom on average, and a compound carries its elements' errors in proportion.", "The states at the Fermi level are averaged over about 0.1 eV.", "The formation energy is relative to hcp Hf, bcc Nb and hcp Zn.", "Our list of phases has no other structure of this formula, so none was compared."], "caution": "Some of these results are doubtful; see the notes after them.", "values": {"formation_energy_eV_per_atom": -0.082, "energy_above_hull_meV_per_atom": 70, "cohesive_energy_eV_per_atom": 5.24, "band_gap_eV": 0.0, "states_at_fermi_level_per_eV_per_atom": 1.06, "unenhanced_sommerfeld_coefficient_mJ_per_K2_per_mol_of_atoms": 2.49, "density_g_per_cm3": 11.29, "volume_Å3_per_atom": 18.95, "magnetic_order": "none", "formation_energy_with_spin_orbit_eV_per_atom": -0.085, "band_gap_with_spin_orbit_eV": 0.0, "states_at_fermi_level_with_spin_orbit_per_eV_per_atom": 1.07, "dimensions_of_bonding": 3, "is_polar": false, "nearest_neighbours_Å": {"Hf–Nb": 2.91, "Hf–Zn": 2.91}, "neighbours": {"Hf": "4 Zn at 2.91 Å, 4 Nb at 2.91 Å and 6 Hf (1 at 3.27, 1 at 3.28 and 4 at 3.40 Å)", "Nb": "8 Hf at 2.91 Å, 2 Zn at 3.27 Å and 4 Nb at 3.40 Å", "Zn": "8 Hf at 2.91 Å and 2 Nb at 3.27 Å"}, "shortest_distances_of_other_pairs_Å": {"Zn–Zn": 3.4}, "lowest_mixture_of_other_formulas": [{"formula": "Hf2Zn", "space_group": "I4/mmm", "share_of_atoms": 0.75, "formation_energy_eV_per_atom": -0.202, "structure_is_from": "the Materials Project"}, {"formula": "Nb", "share_of_atoms": 0.25}], "energy_above_that_mixture_meV_per_atom": 70}, "structure": {"cell": {"a": 3.403, "c": 6.548}, "sites": [["Hf", "2g", 0, 0, 0.2505], ["Nb", "1c", 0.5, 0.5, 0], ["Zn", "1d", 0.5, 0.5, 0.5]], "relaxed_in": "r²SCAN", "before_relaxation": {"source": "a calculated one from the Alexandria database", "space_group": "P4/mmm", "cell": {"a": 3.451, "c": 6.457}, "sites": [["Hf", "2g", 0, 0, 0.2477], ["Nb", "1c", 0.5, 0.5, 0], ["Zn", "1d", 0.5, 0.5, 0.5]]}}, "notes_on_the_results": {"notes": ["In a separate calculation of its elastic constants at 0 K, a strain lowered the structure's energy, so it came out mechanically unstable. These values are for it undistorted.", "No lower state came from starting with parallel or opposed spins."]}, "run_times": {"relaxation_and_ground_state": ["The learned potential PET-MAD, first guess at the structure, which DFT may not use (4 atoms): 11 s on 4 vCPUs (AMD EPYC).", "r²SCAN single point, 17 runs: from 4 s (4 atoms, 432 k-points, light settings) to 22 s (8 atoms, 256 k-points, spin-polarised, light settings) on 4 vCPUs, summing to 2.8 min.", "r²SCAN relaxation (4 atoms, 486 k-points, 6 steps): 8 s on 4 vCPUs (AMD EPYC).", "r²SCAN relaxation (4 atoms, 2,744 k-points, 5 steps): 16 s on 16 vCPUs (Intel Xeon).", "r²SCAN single point with band energies (4 atoms, 576 k-points, bands at 270 k-points): 8 s on 4 vCPUs (AMD EPYC).", "r²SCAN single point with density of states (4 atoms, 1,728 k-points): 9 s on 4 vCPUs (AMD EPYC).", "r²SCAN+SOC single point with density of states (4 atoms, 1,728 k-points): 12 s on 16 vCPUs (AMD EPYC).", "Together these used 21 vCPU-minutes."]}}